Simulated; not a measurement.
{"formula": "FeRhTeO6", "space_group": "P4_2nm", "property": "effective masses", "method": {"name": "r²SCAN+U without spin–orbit coupling or phonons, as the bare bands' conductivity masses, averaged over each edge's carriers at 300 K", "program": "The DFT code and BoltzTraP2 26.3.1"}, "notes": ["A carrier's mass is the harmonic mean over directions.", "The distance to the next band is the least at one k-point, among the states within 0.1 eV of the edge.", "The masses are averaged over magnetic domains.", "The moments are held in their order, which a real crystal may have lost at 300 K. Another order, even of nearly the same energy, can halve or double a heavy mass.", "These masses can depend strongly on the U, and with the same U two codes differed by a quarter in one of our tests. Real carriers in such a crystal may hop as small polarons, which are left out.", "The remaining notes are on the crystal's structure and ground state.", "In our tests on oxides, the gap in r²SCAN with a U missed measured ones by 0.5 eV on average, and was about as often too wide as too narrow.", "r²SCAN+U can choose the wrong magnetic order, or give one to a crystal that really has none."], "caution": "Some of these results are doubtful; see the notes after them.", "structure": {"cell": {"a": 4.616, "c": 9.185}, "sites": [["Fe", "2a", 0, 0, 0], ["Rh", "2a", 0, 0, 0.33], ["Te", "2a", 0, 0, 0.6652], ["O", "4c", 0.1901, 0.1901, 0.8272], ["O", "4c", 0.1917, 0.1917, 0.503], ["O", "4c", 0.2019, 0.2019, 0.1613]], "relaxed_in": "r²SCAN+U (U = 2.5 eV on Fe)", "starting_structure": "a calculated one from the Alexandria database"}, "values": {"electron_mass_mₑ": 0.94, "electron_masses_by_direction_mₑ": {"in the ab plane": 0.82, "along c": 1.4}, "electron_density_of_states_mass_mₑ": 0.89, "effective_density_of_conduction_states_at_300_K_per_cm3": 2.1e+19, "distance_to_the_next_conduction_band_of_its_spin_eV": 0.23, "hole_mass_mₑ": 9.3, "hole_masses_by_direction_mₑ": {"in the ab plane": 7.9, "along c": 15}, "hole_density_of_states_mass_mₑ": 8.2, "effective_density_of_valence_states_at_300_K_per_cm3": 5.9e+20, "distance_to_the_next_valence_band_of_its_spin_eV": 0.0}, "ground_state": {"method": "r²SCAN+U", "program": "dft", "energy_above_hull_meV_per_atom": 0, "magnetic_order": "antiferromagnetic"}, "notes_on_the_results": {"notes": ["The gap of these bands, 1.05 eV, is well under HSE06's, 2.43, but HSE06 can overstate the gaps of such compounds, so either may be the nearer.", "The magnetic cell is twice as large as the crystal's primitive cell. That folds the bands, so the next band can be the same one, brought from another wavevector."], "on_the_method": {"known_error": "We have no test on magnets or on bands as narrow as its holes', whose masses depend strongly on the functional and the U, and whose real carriers often hop as small polarons."}}, "run_times": {"this_property": ["r²SCAN+U single point with band energies, 5 runs (36 atoms, 96 k-points, spin-polarised): from 1.7 min (bands at 53 k-points) to 5.5 min (bands at 320 k-points) on 16 vCPUs (AMD EPYC), summing to 21 min.", "BoltzTraP2, band interpolation and Boltzmann transport (36 atoms, 24 bands, 530 irreducible k-points): 9 s on 4 vCPUs (Intel Xeon).", "Together these used 5.7 vCPU-hours."]}}